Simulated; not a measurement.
{"material": "amorphous SiO₂/largely crystalline HfO₂ with an oxide layer of 75% Al and 25% Ce", "family": "dipole layers between amorphous silica and largely crystalline hafnia", "design": {"dopant": "Al", "codopant": "Ce", "share": 25}, "added_cations_1e14_per_cm2": {"Al": 5.44, "Ce": 1.81}, "method": "Learned potentials made this structure. NEP89 quenched the two films, and PET-MAD relaxed them, and then, with every mass set to 25 u, melted the middle of the stack at 5000 K, held it at 3200 K for 4.5 ps, cooled it to 1400 K in 9 ps and then to 100 K, and relaxed it. r²SCAN at 500 eV (PAW, Γ point, dipole correction) then relaxed it for up to 12 steps, towards 0.12 eV/Å. Atoms tagged 0 stayed where the potentials put them, and those tagged 2 moved as one body. The undoped stacks' and crystalline oxides' values were calculated beforehand in the DFT code, with the same PAW files. A threshold shift is the vacuum step of a blank, which is the same stack with a layer of HfO₂, less this stack's.", "check_against_measurements": "This method missed its check: for six elements, differences between mean shifts were 0.32 V off, where 0.25 was allowed and predicting no change gives 0.44. That supports a large change's direction, and not its size. The other quantities are unchecked. Measured with Al alone, in other stacks: +40 mV for each 10¹⁴/cm² (Suarez-Segovia et al., IEEE Electron Device Letters), and +0.12 V for 0.56 nm of its oxide (Zheng et al., IEEE Transactions on Electron Devices, 2022). No measured shift was compared for Ce.", "limits": "There is no silicon channel, gate metal or fixed charge, and the layer was put at the interface by hand. The potentials have no explicit long-range electrostatics. PET-MAD's energies favour large dipoles more than r²SCAN's do, so it probably exaggerates differences between layers. The slab's free faces can set its gap. The melt's height is fixed by an assumed volume for each oxide, which the added thickness mostly repeats.", "note": "This is one small glass. Its step scatters from glass to glass by 0.6 to 1.2 V, depending on the layer, so only the mean of many is a prediction. A state's shares are as the DFT code divides it among the atoms, and another division would give other shares.", "zero_of_the_shifts": "The blank only adds HfO₂ to HfO₂, which should shift nothing, yet its vacuum step lies 0.26 ± 0.05 V from that of the stack with no layer, for an unknown cause. So the zero of these shifts is unsure by about that much, and those from the blank were mostly more negative than the measured ones. This layer's mean shift is negative from the blank and positive from the stack with no layer, so the calculation doesn't show which way it moves a threshold.", "threshold_shift_of_all_cells_V": {"mean": -0.021, "standard_error": 0.073, "cells": 122, "mean_from_the_stack_with_no_layer": 0.248}, "r2SCAN": {"vacuum_step_hafnia_less_silica_eV": -1.45, "slab_gap_eV": 0.953, "highest_filled_state_shares": {"O": 0.95, "Si": 0.0, "Hf": 0.05, "Al": 0.0, "Ce": 0.0}, "lowest_empty_state_shares": {"O": 0.03, "Si": 0.0, "Hf": 0.0, "Al": 0.0, "Ce": 0.96}, "threshold_shift_V": 0.534, "largest_force_left_eV_per_angstrom": 0.097, "dopants": {"Al": {"effective_coordination_number": 4.07, "oxygen_bond_angstrom": 1.784, "share_of_its_oxygens_on_Si": 0.45, "share_of_its_oxygens_on_Hf": 0.7}, "Ce": {"effective_coordination_number": 3.78, "oxygen_bond_angstrom": 2.192, "share_of_its_oxygens_on_Si": 0.33, "share_of_its_oxygens_on_Hf": 0.78}}, "Si_O_Si_bridges": 40, "oxygens_on_one_Si": 16, "O_O_bonds": 0}, "structure_from_the_learned_potentials": {"cell_angstrom": [10.5, 10.5, 29.0], "elements": "O O O O O O O O O O Si O O Si O Si O Si Si Si O O Si O Si Si O O O O O O O O O Si Si Si Si O O O O Si Si Si Si O O O O O O Si O Si Si Si O Si Si O O O Si O O O O O O O O O Hf O O Hf O O O O Hf Hf O Hf Hf O O O O O O O Hf Hf Hf O O O Hf O O O O Hf O O O O O Hf Hf O O O O Hf O O O Hf Hf O O Hf Hf O O O Hf O Hf O O Hf Hf O Hf O Hf O O O O O Al O O O O Al O O O O Al O Al Ce Al Ce Al O O", "tags": "111111010110011001101100110001111110100000001100101011010100010101000000212212122222111121121111122112211112221212222211212122112222211111212211111111111111111111111", "positions_angstrom": [[6.393, 10.312, 15.168], [3.472, 6.311, 13.253], [9.497, 10.287, 10.937], [1.419, 0.416, 10.002], [9.043, 6.387, 13.498], [8.182, 0.88, 13.089], [4.453, 9.65, 6.912], [5.305, 1.577, 12.856], [8.537, 1.467, 6.464], [8.917, 6.974, 10.94], [3.486, 5.287, 11.966], [7.376, 3.233, 5.151], [0.946, 4.693, 7.153], [4.012, 2.439, 12.436], [5.704, 10.497, 10.672], [6.876, 3.673, 9.074], [5.668, 2.308, 6.676], [5.235, 9.255, 11.595], [1.777, 1.963, 10.374], [7.638, 4.477, 6.192], [7.531, 4.741, 10.102], [6.954, 2.121, 9.596], [7.037, 1.801, 5.936], [3.736, 7.984, 8.971], [0.595, 4.011, 11.988], [10.445, 10.313, 9.654], [4.227, 7.091, 6.565], [0.634, 2.072, 6.744], [2.06, 8.692, 7.046], [0.634, 7.678, 12.44], [4.453, 4.01, 12.24], [4.02, 5.945, 10.588], [8.847, 8.848, 12.903], [9.951, 4.632, 11.048], [7.425, 4.916, 15.446], [10.15, 5.696, 7.176], [6.342, 3.832, 15.797], [1.544, 3.213, 7.482], [5.978, 0.838, 9.323], [6.539, 0.26, 5.559], [0.088, 8.867, 8.878], [5.784, 6.479, 8.541], [7.687, 3.846, 7.69], [4.573, 2.698, 7.802], [6.021, 8.814, 14.549], [4.811, 7.033, 9.727], [0.469, 8.68, 7.296], [9.09, 5.178, 6.051], [5.646, 7.929, 10.768], [5.279, 3.87, 8.716], [6.102, 9.169, 12.972], [10.352, 9.984, 6.52], [1.981, 4.791, 11.666], [9.297, 10.371, 12.541], [9.738, 0.863, 8.651], [9.502, 7.459, 12.383], [5.798, 6.813, 6.934], [8.97, 5.535, 10.177], [4.536, 1.378, 8.758], [9.944, 0.983, 7.05], [3.575, 8.362, 7.382], [7.282, 8.021, 15.231], [6.461, 5.6, 6.105], [3.252, 1.986, 11.06], [6.073, 9.755, 6.775], [2.965, 2.432, 13.678], [9.519, 5.755, 8.67], [6.605, 8.215, 6.623], [3.15, 3.108, 7.141], [6.627, 10.364, 8.191], [1.504, 2.949, 9.07], [10.481, 7.232, 6.779], [4.527, 1.288, 22.032], [9.645, 5.064, 20.188], [1.025, 8.009, 23.422], [1.022, 9.263, 21.838], [9.714, 7.989, 16.304], [6.274, 5.424, 22.321], [3.239, 9.057, 18.069], [1.027, 6.537, 22.034], [6.273, 4.049, 23.791], [8.021, 9.265, 21.839], [9.774, 5.426, 22.321], [4.526, 2.757, 23.423], [2.013, 10.318, 15.244], [10.385, 1.795, 17.457], [8.247, 9.654, 16.499], [1.426, 0.706, 18.014], [8.024, 6.54, 22.031], [4.002, 3.586, 19.089], [0.773, 3.547, 18.139], [1.028, 4.011, 21.842], [7.955, 5.722, 18.246], [7.23, 0.732, 17.466], [3.734, 6.21, 15.42], [0.952, 5.036, 19.347], [4.651, 2.01, 19.926], [2.776, 1.61, 23.849], [2.774, 4.05, 23.8], [4.627, 8.108, 14.957], [7.969, 0.765, 19.386], [9.77, 1.611, 23.849], [2.776, 6.861, 23.849], [6.342, 5.316, 20.173], [6.619, 2.446, 19.899], [2.987, 0.183, 16.983], [2.462, 4.51, 15.49], [6.274, 9.301, 23.797], [8.025, 1.292, 22.023], [4.525, 6.539, 22.03], [3.198, 0.318, 20.25], [9.772, 0.175, 22.322], [4.486, 5.562, 19.188], [6.273, 6.858, 23.848], [9.774, 6.86, 23.847], [4.53, 9.264, 21.836], [4.522, 4.012, 21.84], [2.774, 0.175, 22.321], [9.394, 7.974, 19.796], [0.232, 4.079, 13.528], [1.024, 1.287, 22.038], [4.558, 9.402, 19.569], [4.526, 8.009, 23.421], [7.348, 8.63, 17.996], [2.775, 9.302, 23.79], [8.024, 2.759, 23.418], [8.615, 6.431, 15.355], [4.258, 6.051, 17.322], [8.024, 4.017, 21.836], [6.279, 1.608, 23.846], [8.024, 8.009, 23.422], [9.773, 4.052, 23.793], [6.277, 0.172, 22.321], [6.202, 10.474, 20.199], [4.91, 4.327, 15.162], [7.906, 4.11, 19.523], [7.52, 7.278, 19.355], [3.669, 9.257, 12.08], [1.024, 2.76, 23.426], [9.44, 10.327, 18.077], [2.775, 5.422, 22.326], [9.769, 9.302, 23.794], [9.751, 0.278, 20.313], [4.102, 1.78, 16.147], [0.735, 2.469, 11.502], [0.959, 6.718, 18.273], [6.648, 1.146, 13.861], [8.912, 2.487, 18.738], [6.209, 3.385, 17.357], [4.728, 0.772, 18.243], [2.741, 5.655, 20.158], [3.539, 3.131, 15.154], [10.372, 5.461, 15.929], [0.741, 2.413, 15.635], [2.015, 7.284, 15.504], [6.626, 2.324, 15.212], [0.581, 0.817, 14.772], [9.641, 0.546, 15.778], [0.778, 4.143, 15.141], [2.233, 8.582, 13.468], [0.654, 6.945, 16.574], [0.431, 9.16, 19.391], [5.8, 1.632, 16.915], [0.28, 0.101, 13.219], [5.385, 7.561, 19.553]]}, "structure_after_r2SCAN": {"cell_angstrom": [10.5, 10.5, 29.0], "elements": "O O O O O O O O O O Si O O Si O Si O Si Si Si O O Si O Si Si O O O O O O O O O Si Si Si Si O O O O Si Si Si Si O O O O O O Si O Si Si Si O Si Si O O O Si O O O O O O O O O Hf O O Hf O O O O Hf Hf O Hf Hf O O O O O O O Hf Hf Hf O O O Hf O O O O Hf O O O O O Hf Hf O O O O Hf O O O Hf Hf O O Hf Hf O O O Hf O Hf O O Hf Hf O Hf O Hf O O O O O Al O O O O Al O O O O Al O Al Ce Al Ce Al O O", "tags": "111111010110011001101100110001111110100000001100101011010100010101000000212212122222111121121111122112211112221212222211212122112222211111212211111111111111111111111", "positions_angstrom": [[6.326, 10.302, 15.089], [3.456, 6.327, 13.18], [9.436, 10.23, 10.892], [1.394, 0.401, 10.017], [9.026, 6.448, 13.648], [8.145, 0.874, 13.016], [4.453, 9.65, 6.912], [5.264, 1.549, 12.781], [8.537, 1.467, 6.464], [8.866, 6.928, 11.012], [3.459, 5.277, 11.919], [7.376, 3.233, 5.151], [0.946, 4.693, 7.153], [3.983, 2.431, 12.388], [5.731, 10.46, 10.655], [6.876, 3.673, 9.074], [5.668, 2.308, 6.676], [5.252, 9.217, 11.56], [1.749, 1.955, 10.359], [7.638, 4.477, 6.192], [7.511, 4.748, 10.103], [6.951, 2.122, 9.603], [7.037, 1.801, 5.936], [3.736, 7.984, 8.971], [0.565, 4.002, 11.958], [10.425, 10.302, 9.642], [4.227, 7.091, 6.565], [0.634, 2.072, 6.744], [2.06, 8.692, 7.046], [0.572, 7.67, 12.444], [4.426, 4.005, 12.22], [3.976, 5.911, 10.528], [8.806, 8.853, 12.924], [9.94, 4.597, 10.991], [7.453, 4.808, 15.163], [10.15, 5.696, 7.176], [6.348, 3.817, 15.646], [1.544, 3.213, 7.482], [5.978, 0.838, 9.323], [6.539, 0.26, 5.559], [0.088, 8.867, 8.878], [5.784, 6.479, 8.541], [7.687, 3.846, 7.69], [4.573, 2.698, 7.802], [5.985, 8.79, 14.521], [4.795, 7.008, 9.708], [0.469, 8.68, 7.296], [9.09, 5.178, 6.051], [5.638, 7.868, 10.77], [5.279, 3.87, 8.716], [6.109, 9.101, 12.94], [10.352, 9.984, 6.52], [1.953, 4.778, 11.647], [9.256, 10.353, 12.487], [9.738, 0.863, 8.651], [9.434, 7.433, 12.453], [5.798, 6.813, 6.934], [8.95, 5.531, 10.17], [4.536, 1.378, 8.758], [9.944, 0.983, 7.05], [3.575, 8.362, 7.382], [7.212, 8.003, 15.288], [6.461, 5.6, 6.105], [3.231, 1.983, 11.019], [6.073, 9.755, 6.775], [2.936, 2.417, 13.629], [9.519, 5.755, 8.67], [6.605, 8.215, 6.623], [3.15, 3.108, 7.141], [6.627, 10.364, 8.191], [1.504, 2.949, 9.07], [10.481, 7.232, 6.779], [4.414, 1.054, 21.837], [9.439, 4.958, 19.912], [0.912, 7.775, 23.227], [0.909, 9.029, 21.644], [9.699, 7.995, 16.31], [6.161, 5.19, 22.126], [3.324, 8.98, 17.764], [0.914, 6.303, 21.839], [6.16, 3.816, 23.597], [7.908, 9.031, 21.644], [9.661, 5.192, 22.127], [4.414, 2.523, 23.228], [2.003, 10.303, 15.084], [10.387, 1.731, 17.352], [8.268, 9.644, 16.4], [1.464, 0.661, 17.85], [7.911, 6.306, 21.836], [4.096, 3.494, 18.862], [0.74, 3.505, 18.02], [0.915, 3.778, 21.647], [7.865, 5.839, 17.869], [7.234, 0.732, 17.3], [3.683, 6.22, 15.331], [0.809, 5.001, 19.198], [4.619, 1.926, 19.79], [2.663, 1.376, 23.654], [2.661, 3.817, 23.605], [4.576, 8.109, 14.9], [7.894, 0.596, 19.223], [9.657, 1.377, 23.654], [2.664, 6.627, 23.654], [6.318, 5.183, 19.94], [6.558, 2.326, 19.668], [3.013, 0.163, 16.814], [2.413, 4.519, 15.393], [6.161, 9.067, 23.602], [7.912, 1.059, 21.828], [4.412, 6.306, 21.835], [3.051, 0.034, 20.054], [9.659, -0.059, 22.127], [4.417, 5.493, 19.067], [6.16, 6.625, 23.654], [9.662, 6.627, 23.653], [4.418, 9.03, 21.642], [4.409, 3.778, 21.646], [2.661, -0.059, 22.127], [9.444, 7.79, 19.691], [0.167, 4.102, 13.485], [0.911, 1.054, 21.844], [4.521, 9.282, 19.362], [4.413, 7.775, 23.226], [7.432, 8.816, 18.156], [2.662, 9.068, 23.596], [7.912, 2.525, 23.223], [8.518, 6.375, 15.507], [4.173, 6.016, 17.227], [7.912, 3.783, 21.641], [6.166, 1.374, 23.651], [7.911, 7.776, 23.228], [9.66, 3.819, 23.598], [6.164, -0.062, 22.126], [6.088, 10.394, 20.046], [4.885, 4.336, 15.126], [7.745, 3.983, 19.077], [7.526, 7.205, 19.267], [3.683, 9.251, 12.038], [0.912, 2.527, 23.231], [9.506, 10.308, 17.907], [2.662, 5.189, 22.131], [9.657, 9.068, 23.599], [9.655, 0.066, 20.142], [4.092, 1.821, 16.068], [0.717, 2.451, 11.501], [0.967, 6.724, 18.168], [6.604, 1.112, 13.772], [8.893, 2.353, 18.62], [6.383, 3.418, 17.245], [4.713, 0.718, 18.094], [2.642, 5.45, 19.992], [3.504, 3.155, 15.086], [10.331, 5.43, 15.937], [0.702, 2.396, 15.533], [1.958, 7.29, 15.377], [6.545, 2.288, 15.116], [0.568, 0.82, 14.648], [9.618, 0.503, 15.624], [0.722, 4.137, 15.088], [2.19, 8.601, 13.367], [0.633, 6.938, 16.471], [0.413, 9.049, 19.221], [5.798, 1.618, 16.797], [0.262, 0.082, 13.113], [5.372, 7.451, 19.4]]}, "run_times": ["melt and quench of 2 cells with the learned potential PET-MAD, 64 runs (165 atoms): 2,062 to 5,563 s each on 4 vCPUs (AMD EPYC, Intel Xeon).", "r²SCAN relaxation, 128 runs (165 atoms): 349 to 7,947 s each on 16 vCPUs (AMD EPYC, Intel Xeon).", "HSE06 single point, 4 runs (165 atoms): 695 to 924 s each on 16 vCPUs (AMD EPYC)."]}